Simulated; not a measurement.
{"formula": "K2UCl5", "space_group": "Pnma", "property": "relaxed structure and formation energy", "method": {"name": "r²SCAN+U (U = 1 eV on uranium)", "program": "dft", "known_error": "On oxides and halides of Ce and uranium in our tests, it missed measured formation enthalpies by 0.04 eV per atom on average."}, "notes": ["A learned potential took the relaxation's first steps, and DFT finished it. No distortion of lower symmetry was looked for, except any that an order of spins or orbitals brings, so the crystal may be unstable against one.", "The values with spin–orbit coupling rest on a further run, with no atom moved and the spins started along c. All the others leave it out.", "The hull is built from a list of measured and predicted phases of these elements, in the same method. Most of those were relaxed by a learned potential and then loosely by DFT, which in a few left the potential's cell as it was.", "The energies of the metals with a U, and of O₂, F₂ and Cl₂, each have a shift that is fitted to measured formation enthalpies.", "A label such as Cl1 counts that element's sites, in the structure's order.", "The formation energy is relative to bcc K, uranium's fitted energy and Cl₂'s fitted energy.", "Our list of phases has no other structure of this formula, so none was compared.", "The moments on uranium are the spins alone, without the orbital moment, which opposes the spin and is usually as large or larger. The real moments on uranium, and their order, may be quite different, or they may vanish.", "Uranium has no stable isotope, so this crystal is radioactive.", "The formation energy isn't corrected for spin–orbit coupling.", "In our tests on UO₂, CeO₂ and CeF₃, the gap in r²SCAN+U was about 1 to 3 eV too narrow (against the measured gaps in Chen and Kaltsoyannis, J. Phys. Chem. C 126, 11426, 2022; Lukens et al., Chemical Science, 2023; and Itoh et al., Journal of Luminescence, 2009).", "With spin–orbit coupling a gap in r²SCAN+U is usually too narrow, so it needn't be nearer the real one than the gap without.", "r²SCAN+U can choose the wrong magnetic order, or give one to a crystal that really has none."], "caution": "Some of these results are doubtful; see the notes after them.", "values": {"formation_energy_eV_per_atom": -2.305, "energy_above_hull_meV_per_atom": 0, "band_gap_eV": 2.39, "gap_is_direct": true, "least_direct_gap_eV": 2.39, "density_g_per_cm3": 3.62, "volume_Å3_per_atom": 28.27, "magnetic_order": "ferromagnetic", "kind_of_order_is_decided_in_this_method": false, "net_moment_μB_per_formula_unit": 3.0, "band_gap_with_spin_orbit_eV": 2.24, "dimensions_of_bonding": 3, "is_polar": false, "nearest_neighbours_Å": {"U–Cl": 2.81, "K–Cl": 3.17}, "neighbours": {"K": "8 Cl at 3.17 to 3.37 Å [1 more Cl at 4.03 Å]", "U": "7 Cl at 2.81 to 2.87 Å", "Cl1": "1 U at 2.83 Å and 4 K (2 at 3.17 and 2 at 3.22 Å)", "Cl2": "1 U at 2.81 Å and 4 K (2 at 3.26 and 2 at 3.37 Å)", "Cl3": "1 U at 2.82 Å and 4 K (2 at 3.17 and 2 at 3.22 Å)", "Cl4": "2 U at 2.85 and 2.87 Å (106° apart) and 2 K at 3.29 and 3.30 Å"}, "lowest_mixture_of_other_formulas": [{"formula": "KUCl4", "space_group": "Pnma", "share_of_atoms": 0.75, "formation_energy_eV_per_atom": -2.308, "structure_is_from": "our own calculations"}, {"formula": "KCl", "space_group": "Fm-3m", "share_of_atoms": 0.25, "formation_energy_eV_per_atom": -2.226, "structure_is_from": "the Materials Project"}], "energy_above_that_mixture_meV_per_atom": -18}, "structure": {"cell": {"a": 12.808, "b": 8.807, "c": 8.019}, "sites": [["K", "8d", 0.1724, 0.0044, 0.0452], ["U", "4c", 0.0049, 0.25, 0.5764], ["Cl", "4c", 0.0069, 0.25, 0.9292], ["Cl", "4c", 0.1804, 0.25, 0.3669], ["Cl", "4c", 0.2927, 0.25, 0.8286], ["Cl", "8d", 0.0827, 0.5434, 0.6631]], "relaxed_in": "r²SCAN+U (U = 1 eV on uranium)", "before_relaxation": {"source": "a calculated one from the Materials Project", "space_group": "Pnma", "cell": {"a": 12.769, "b": 8.805, "c": 8.001}, "sites": [["K", "8d", 0.1718, 0.0048, 0.0484], ["U", "4c", 0.0046, 0.25, 0.5751], ["Cl", "4c", 0.0063, 0.25, 0.9277], ["Cl", "4c", 0.1813, 0.25, 0.3686], ["Cl", "4c", 0.2925, 0.25, 0.8322], ["Cl", "8d", 0.0815, 0.5429, 0.6637]]}}, "notes_on_the_results": {"notes": ["Through its 7 Cl, U shares edges with 2 U. That count leaves out K.", "The relaxed crystal is itself among the listed phases, one from the Materials Project, and the Materials Project or the COD lists a sample in its space group.", "The magnetic order is undecided, since the lowest states are too close to rank with confidence.", "Occupations of the f shells' natural orbitals, out of 1 for each spin, with U = 1 eV on uranium: U, majority 1.00, 0.99 × 2, 0.04, 0.03, 0.02 × 2 and minority 0.04, 0.02 × 3, 0.01 × 3. These 5f orbitals are found without spin–orbit coupling, which would mix them, so the real states are combinations of them.", "The electrons with a U may settle in several states, and this is the lowest that a search found in this cell.", "The band gap is direct, at Γ. Both edges of the gap belong to the majority spin. The valence bands are as high at a point near k = (0, 0, 0.38), to within 0.01 eV. Here k is in the reciprocal axes of the conventional cell.", "Its band edges weren't searched for again with spin–orbit coupling, so its gap with that may be too wide."]}, "run_times": {"relaxation_and_ground_state": ["The learned potential PET-OMat, first guess at the structure, which DFT may not use (32 atoms): 11 s on 4 vCPUs (AMD EPYC).", "r²SCAN+U single point, 16 runs (spin-polarised): from 31 s (32 atoms, 18 k-points, light settings) to 3.1 min (32 atoms, 48 k-points) on 16 vCPUs (AMD EPYC), summing to 22 min.", "r²SCAN+U single point, 3 runs (32 atoms, light settings): from 47 s (8 k-points, spin-polarised) to 73 s (18 k-points) on 4 vCPUs (AMD EPYC), summing to 3.0 min.", "r²SCAN+U search for the lowest filling of the orbitals, 2 runs (32 atoms, 4 k-points, spin-polarised, light settings): 1.9 min each on 4 vCPUs (AMD EPYC).", "r²SCAN+U relaxation (32 atoms, 18 k-points, spin-polarised, 7 steps): 7.3 min on 16 vCPUs (AMD EPYC).", "r²SCAN+U single point with band energies, 3 runs (32 atoms, spin-polarised): from 90 s (8 k-points, bands at 14 k-points) to 3.1 min (48 k-points, bands at 47 k-points) on 16 vCPUs (AMD EPYC), summing to 7.6 min.", "r²SCAN+U+SOC single point with band energies (32 atoms, 8 k-points, bands at 14 k-points): 11 min on 16 vCPUs (AMD EPYC).", "Together these used 13 vCPU-hours."]}}